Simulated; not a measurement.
{"property": "migration barrier of a dopant or an impurity", "host": "BAs", "host_structure": "zinc-blende", "guest": "Zn", "defect": "interstitial Zn", "charge": 0, "unpaired_electrons": 0, "choice_of_charge": "A rough first look in r²SCAN tried the charges +2 and 0. This one was taken as the lowest of those over part of the gap. It needn't be the stable one at a given Fermi level.", "definition": "The highest point of the lowest path that was found on which the guest can travel without end in at least one direction, counted from the defect's lowest form (a form is a relaxed local minimum), at a fixed charge and spin. As for diffusion in equilibrium, the path needn't pass through that form, though a guest that starts there has to get out of it first. The guest may take a host atom's site while that atom stays beside it (within 3.3 Å for the lowest form, unless the path has a lower one, and about 4.7 Å on the way, or 0.3 Å more in the larger cell). It leaves out the energy to form the defect, and any trapping at others.", "method": "Plane-wave PAW DFT in our DFT code, on the host's r²SCAN lattice, with the supercell fixed and all atoms free. Forms were relaxed from many starts and joined by climbing-image elastic bands, in r²SCAN at 420 eV, in 64 sites with 2×2×2 k-points. The search then went on from its low forms and hops in 216 sites with one mean-value k-point. In all it took 150 relaxations and 108 bands in r²SCAN. r²SCAN's barrier is from single points on the deciding structures, at 520 eV with 2×2×2 k-points. HSE06's adds to each of those the change from r²SCAN to HSE06 in the 64-site cell, where both relaxed the forms and the bands. HSE06 had no search of its own. The barrier has no spin polarisation. Single points at 420 eV, with the searches' k-points, then tested the lowest form and the highest saddle against r²SCAN's triplet and, if that lay under 2.5 eV above, against a start with opposite spins. Warnings about magnetism can come from those. There is no zero-point, thermal, spin–orbit or added dispersion term.", "known_errors": "Against measured barriers of interstitials, r²SCAN missed 13 in covalent semiconductors, mostly silicon, by 0.11 eV on average (at worst 0.75 too low); 5 of H, Li and He in TiO₂, SnO₂ and In₂O₃ by 0.42 eV on average (at worst 1.15 too low); and 10 loosely measured ones, most in nitrides, by 0.43 eV on average (at worst 1.15 too low). HSE06 did about as well. None was of a halogen or in HfO₂, ZrO₂ or Al₂O₃, and a measured barrier can include trapping or be along a harder direction. The search can miss a lower form or path. A second one, with other random starts and twice the effort, moved 3 of 97 barriers by over 0.1 eV. VASP, on the same structures, came within 0.02 eV of 18 r²SCAN barriers of closed-shell defects in hosts with a gap, on average, and 0.11 at worst.", "doubts": ["Some of these results are doubtful; see the notes after them."], "migration_barrier_eV": {"r2SCAN": 0.76, "HSE06": 0.77}, "r2SCAN_barrier_is_for_travel": "in all three dimensions", "directions": {"about": "These are r²SCAN's as relaxed, and those by extent count from form A. Directions and planes are in the conventional cell, and stand for their equivalents, which together may span more dimensions than one path does. All but the lowest had a lighter search, and so are upper bounds.", "r2SCAN_barriers_by_extent_of_travel_eV": {"in all three dimensions": 0.78}, "if_it_never_rests_on_a_host_site": {"r2SCAN_barrier_eV": 0.36, "from_a_form_whose_r2SCAN_energy_is_eV": 0.42, "which_is": "Zn between the sites. Nearest to the guest are 4 B at 2.12 to 2.13 Å and 6 As at 2.51 to 2.53 Å."}}, "path": {"about": "Structures and energies here are r²SCAN's as relaxed, before the final single points, and energies count from form A. A letter stands for all of a form's copies by symmetry, and a hop may be taken either way. Up to five of the lowest forms are listed, with those on the path. Other atoms than those named may lie well off their sites.", "forms": {"A": {"r2SCAN_energy_eV": 0.0, "is": "Zn on a site of B, with a displaced B atom 2.9 Å from it. Nearest to the guest are 4 As at 2.25 to 2.29 Å."}, "B": {"r2SCAN_energy_eV": 0.13, "is": "Zn on a site of B, with a displaced B atom 2.1 Å from it. Nearest to the guest are 1 B at 2.15 Å and 4 As at 2.28 to 2.34 Å."}, "C": {"r2SCAN_energy_eV": 0.42, "is": "Zn between the sites. Nearest to the guest are 4 B at 2.12 to 2.13 Å and 6 As at 2.51 to 2.53 Å."}, "D": {"r2SCAN_energy_eV": 0.56, "is": "Zn 0.3 Å from a site of B, with a displaced B atom 3.1 Å from it. Nearest to the guest are 4 As at 2.23 to 2.27 Å."}, "E": {"r2SCAN_energy_eV": 0.6, "is": "Zn between the sites. Nearest to the guest are 2 B at 1.90 to 2.07 Å and 1 As at 2.22 Å."}}, "hops": [{"hop": 1, "between": ["C", "E"], "largest_moves": "Zn by 1.1 Å and As by 0.9 Å", "r2SCAN_energies_along_it_eV": [0.44, 0.56, 0.78, 0.68, 0.6], "is_the_highest": true}, {"hop": 2, "between": ["E", "E"], "largest_moves": "Zn by 1.7 Å", "r2SCAN_energies_along_it_eV": [0.6, 0.7, 0.77, 0.69, 0.6]}], "a_sequence_of_hops_that_repeats": [1, 2, 1], "at_the_highest_saddle": "Nearest to the guest are 2 B at 2.03 to 2.09 Å, 2 B at 2.30 to 2.33 Å and 3 As at 2.35 to 2.52 Å.", "r2SCAN_top_of_the_lowest_path_found_that_passes_through_A_as_relaxed_eV": 1.19}, "r2SCAN_as_relaxed_by_sites_in_the_supercell_eV": {"64": 0.7, "216": 0.78, "64, for the larger cell's form and saddle": 0.62}, "structures": {"about": "The cells are the host's r²SCAN ones. The atoms are those within 4.5 Å of the guest, in Å from it, as r²SCAN relaxed them. The saddle needn't lie beside the lowest form.", "space_group": "F-43m (216)", "conventional_cell_ang": [[4.784, 0.0, 0.0], [0.0, 4.784, 0.0], [0.0, 0.0, 4.784]], "supercell_ang": [[0.0, -14.351, 0.0], [-14.351, 0.0, 0.0], [0.0, 0.0, -14.351]], "lowest_form": ["Zn 0.00 0.00 0.00", "As 1.38 -1.24 -1.27", "As -1.30 -1.26 1.35", "As -1.27 1.38 -1.28", "As 1.14 1.53 1.27", "B 1.65 0.09 2.44", "B 0.08 -2.37 -2.39", "B -2.40 -2.38 0.04", "B -2.38 0.08 -2.40", "B -2.41 0.05 2.47", "B 2.50 -2.38 0.00", "B 0.04 2.49 -2.40", "B -2.39 2.50 0.01", "B 2.49 0.04 -2.41", "B -0.07 -2.44 2.47", "B 2.49 2.49 0.05", "B -0.06 2.59 2.49", "As -1.14 -3.52 -1.16", "As -1.14 -1.13 -3.55", "As -3.54 -1.13 -1.17", "As 1.24 -3.51 1.24", "B 3.16 0.04 2.35", "As -3.54 1.26 1.22", "As 1.25 1.26 -3.56", "As 3.65 1.25 -1.17", "As -1.20 1.27 3.63", "As 1.24 3.66 -1.17", "As 0.99 -1.21 3.73", "As -1.21 3.71 1.22", "As 3.88 -1.24 1.08"], "highest_saddle": ["Zn 0.00 0.00 0.00", "B 0.57 1.36 1.40", "B 0.93 -1.33 -1.31", "B -1.57 1.19 -1.18", "B -1.57 -1.21 1.22", "As 2.34 -0.15 -0.16", "As -0.35 -0.02 -2.49", "As -0.36 -2.50 0.00", "As -0.45 2.53 0.04", "As -0.47 0.02 2.54", "As -2.82 -0.02 0.01", "B 3.32 -1.29 1.18", "B 3.33 1.17 -1.29", "B 0.82 3.58 -1.19", "B 0.82 -1.21 3.60", "B 0.86 1.18 -3.63", "As 2.01 2.37 2.39", "As 2.03 2.36 -2.39", "B 0.85 -3.64 1.20", "As 2.02 -2.40 2.37", "As 2.09 -2.49 -2.47", "B -1.58 -1.24 -3.62", "B -1.58 -3.64 -1.22", "B -1.64 3.65 1.22", "B -1.65 1.20 3.68", "B -3.97 -1.23 -1.20", "B -3.99 1.18 1.21", "As -2.77 2.38 -2.41", "As -2.76 -2.42 -2.40", "As -2.80 2.38 2.41", "As -2.79 -2.43 2.40"]}, "notes_on_the_results": {"doubts": ["In r²SCAN a form with the displaced host atom further from the guest, or the host further rearranged, lies up to 0.3 eV below the lowest compact form. It isn't the zero here, so the barrier may be too low by that much, or the defect may break up before it travels."]}, "warnings_in_any_run_including_those_set_aside": {"cutoff_below_recommended": "The cutoff of 420 eV is below the recommended 500 eV.", "barrier_in_doubt": "The path is highest at an end point, so it has no barrier, to the accuracy of force_tolerance.", "neb_end_point": "The last end point has a residual force of 0.143 eV/Å, so the barrier from this end point is underestimated.", "lost_moment": "An atom or the cell lost its initial magnetic moment.", "gap_may_close": "At image 1: The band gap may be spurious or overestimated because this calculation uses exact exchange with too few k-points."}, "run_times": ["a first look at one charge, with several r²SCAN relaxations side by side, in our DFT code (65 atoms): 286 s on 16 vCPUs (AMD EPYC).", "a stretch of the search, which is many r²SCAN relaxations and elastic bands, in our DFT code, 6 runs (65 to 217 atoms): 603 to 6,622 s each on 16 vCPUs (AMD EPYC).", "r²SCAN single point, in our DFT code, 2 runs (65 atoms): 32 to 33 s each on 16 vCPUs (AMD EPYC).", "r²SCAN single point, at the higher cutoff and on the finer mesh, in our DFT code, 4 runs (217 atoms): 204 to 226 s each on 16 vCPUs (AMD EPYC).", "relaxations in r²SCAN and then in HSE06, in our DFT code, 2 runs (65 atoms): 127 to 145 s each on 16 vCPUs (AMD EPYC).", "elastic bands in r²SCAN and then in HSE06, with their ends' relaxations, in our DFT code, 2 runs (65 atoms): 639 to 735 s each on 16 vCPUs (AMD EPYC).", "HSE06 single point, in our DFT code (65 atoms): 139 s on 16 vCPUs (AMD EPYC).", "r²SCAN single points that test a closed shell against spin-polarised states, in our DFT code (217 atoms): 614 s on 16 vCPUs (AMD EPYC).", "r²SCAN and HSE06 single points that test a closed shell against spin-polarised states, in our DFT code, 2 runs (65 atoms): 726 to 790 s each on 16 vCPUs (AMD EPYC)."]}